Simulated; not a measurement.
{"material": "amorphous Hf₅₅Si₃₆Ta₉ oxide", "nominal_atomic_percent": {"Hf": 18.06, "O": 67.16, "Si": 11.82, "Ta": 2.96}, "how_its_cells_were_made": "The learned potential PET-MAD-S 1.6 cooled 6 melts of about 99 atoms (starting temperature 4000 to 4400 K) at 89 to 97 K/ps, with its pressure corrected to DFT's, to 45% of their starting temperature, and then to 300 K in a few ps. VASP, in r²SCAN+rVV10 without spin, then relaxed each glass's atoms and volume at 0 K. Springs kept the hot anions from pairing. So fast a quench leaves more disorder than a real glass has, and the composition may really crystallise or unmix.", "cell": "Number 6 of 6. One cell's values scatter about the glass's.", "atoms_in_the_cell": {"Hf": 18, "O": 70, "Si": 12, "Ta": 4}, "structure": {"method": "A learned potential's quench, last relaxed in r²SCAN+rVV10 by our DFT code.", "cubic_cell_side_angstrom": 11.25, "positions_angstrom": {"Hf": [[6.57, 3.84, 3.99], [1.89, 3.25, 5.01], [6.05, 6.22, 7.85], [9.27, 8.71, 0.37], [9.55, 10.45, 5.54], [10.96, 4.97, 6.9], [4.56, 3.05, 6.96], [1.24, 7.99, 8.3], [2.64, 6.41, 5.95], [5.65, 6.85, 4.93], [9.05, 7.42, 6.7], [8.61, 5.81, 10.18], [6.17, 9.81, 6.99], [7.2, 1.53, 5.99], [4.7, 4.0, 10.24], [10.65, 7.97, 3.08], [2.9, 2.87, 1.65], [4.03, 0.79, 10.07]], "O": [[10.8, 6.98, 7.59], [7.81, 5.35, 3.46], [7.46, 10.75, 5.68], [0.5, 9.66, 9.13], [0.47, 2.57, 3.76], [2.72, 4.34, 9.91], [7.57, 7.76, 10.91], [7.98, 6.71, 8.29], [5.55, 0.3, 0.15], [1.02, 3.13, 1.27], [0.12, 4.49, 8.87], [8.91, 7.45, 1.94], [5.7, 6.84, 1.39], [9.32, 5.58, 6.07], [1.77, 8.11, 6.46], [10.65, 6.05, 3.1], [9.76, 3.6, 2.23], [5.33, 11.2, 3.02], [7.17, 10.86, 8.45], [10.59, 1.18, 1.76], [1.23, 6.52, 10.17], [5.12, 5.47, 3.42], [5.01, 8.51, 10.82], [1.04, 5.17, 5.4], [2.19, 10.91, 7.57], [0.05, 0.18, 5.88], [9.93, 9.85, 1.98], [9.2, 1.08, 6.87], [1.95, 5.92, 7.87], [6.87, 2.6, 7.66], [1.33, 8.22, 3.44], [5.23, 0.59, 6.66], [7.88, 5.19, 0.61], [9.33, 0.21, 3.89], [2.08, 0.39, 10.08], [4.19, 2.21, 8.77], [2.99, 11.1, 4.4], [3.1, 3.45, 3.5], [11.17, 0.82, 8.42], [9.14, 10.32, 10.45], [8.62, 1.62, 9.43], [5.57, 2.65, 5.27], [0.1, 2.86, 6.55], [4.43, 9.54, 6.09], [4.54, 6.8, 6.58], [4.58, 10.41, 8.94], [5.7, 8.24, 8.36], [6.38, 5.28, 5.84], [4.18, 4.63, 1.02], [3.08, 8.21, 9.05], [8.02, 0.38, 1.65], [6.1, 2.7, 2.32], [4.02, 2.38, 0.05], [9.8, 8.52, 4.92], [6.99, 8.01, 6.01], [3.5, 9.41, 2.47], [5.04, 4.57, 8.26], [8.44, 4.22, 9.04], [0.04, 7.95, 0.95], [6.45, 2.98, 10.25], [2.94, 1.88, 6.16], [3.15, 6.8, 2.0], [3.11, 0.86, 1.98], [5.85, 6.03, 10.08], [8.0, 2.65, 4.64], [10.02, 7.46, 10.14], [3.67, 7.46, 4.37], [3.36, 4.4, 6.07], [10.36, 5.46, 0.26], [9.29, 9.59, 7.45]], "Si": [[2.86, 8.03, 3.04], [4.51, 5.89, 1.97], [10.85, 1.37, 6.87], [9.51, 0.14, 2.32], [6.04, 7.3, 11.13], [4.5, 8.84, 9.32], [1.54, 5.13, 9.26], [11.19, 6.78, 11.11], [1.2, 11.08, 8.87], [7.59, 2.84, 9.12], [3.68, 10.96, 2.93], [11.08, 2.65, 2.28]], "Ta": [[3.47, 11.18, 6.21], [9.1, 5.38, 2.13], [8.93, 11.1, 8.8], [6.25, 0.94, 1.7]]}}, "density": {"method": "The volume that VASP's r²SCAN+rVV10 gave after the learned potential's quench.", "known_error": "It was 4% from the measured density (root mean square) in 45 oxide glasses and dense films.", "g_per_cm3": 6.29}, "thermal_conductivity": {"method": "Calculated by the harmonic theory of Allen and Feldman, in r²SCAN+rVV10 without spin, by our plane-wave PAW DFT code. That relaxed the cell's atoms again at its volume, to 0.003 eV/Å, and found its force constants by perturbation theory, at 500 eV and Γ. They were interpolated to 4×4×4 wavevectors, with the long-ranged forces of the Born charges. A mode's diffusivity sums its couplings to the others by the heat flux, and we gave that sum's delta function a Gaussian's standard deviation of 1.2 meV, which is four spacings of the lower half of the modes. The modes have Bose–Einstein statistics, and the structure is frozen at every temperature. Anharmonicity, the long free paths of sound waves, any electrons' heat and a film's interfaces are left out.", "known_error": "It usually reads low, and it failed its check on films. For about 55 bulk oxide glasses at room temperature, it gave a median 0.8 of the measured value, and 0.65 to 1.1 for eight in ten. About a quarter of those were measured as diffusivities, which we multiplied by our own heat capacities. For 19 oxide and nitride films the median was 0.8 too, but that range was 0.5 to 1.6, and it predicted the changes between one laboratory's films no better than assuming none. In–Zn and In–Ga–Zn oxides read 0.45 to 0.75, and no oxide of Hf or Zr could be checked. Other temperatures are nearly unchecked, and the cold values can be much lower still, as Si₃N₄'s was at 100 K.", "at_300_k_w_per_m_k": 0.564, "along_x_y_and_z_at_300_k_w_per_m_k": [0.569, 0.623, 0.499], "by_temperature_w_per_m_k": {"100 K": 0.299, "150 K": 0.396, "200 K": 0.467, "250 K": 0.522, "300 K": 0.564, "400 K": 0.621, "500 K": 0.655, "600 K": 0.678}}, "dielectric_response": {"method": "Perturbation theory in r²SCAN+rVV10 by our DFT code, on a shifted 2×2×2 mesh, with the ions' part from the harmonic modes at Γ. One soft mode can dominate that part in a cell.", "known_error": "These weren't themselves checked against measurements. In 356 oxide cells both constants were a median 2% above those of a method in VASP, whose static constant erred by about 25% against measured oxides. That one was 1.6 to 1.8 times too high for five of nine films with much La or Zr, and only 0.4 to 0.6 of the four highest measured constants, those of Nb₂O₅, SrTa₂O₆, LaLuO₃ and a bismuth borate.", "electronic_dielectric_constant": 3.33, "static_dielectric_constant": 11.5, "mean_born_charges_e": {"Hf": 4.64, "O": -2.1, "Si": 3.53, "Ta": 5.22}}, "run_times": ["r²SCAN+rVV10 relaxation, perturbation theory with a field and Allen–Feldman sums in our DFT code (104 atoms): 778 s on 16 vCPUs (AMD EPYC)."]}